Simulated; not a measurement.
{"formula": "Cs3ZnH5", "space_group": "I4/mcm", "property": "point defect", "of": {"defect": "H vacancy", "site": ["H", "4c", 0, 0, 0]}, "method": {"name": "r²SCAN supercell at one k-point, searched from several starting structures in PBEsol, corrected for its size, and set against HSE06's band edges", "program": "VASP 6.6.1, with our DFT code for the band edges and the permittivity, and pydefect 0.10.1 for the correction", "known_error": "Seven anion vacancies' levels were 0.6 eV from measured ones on average; formation energies were 0.5 eV off for Schottky and Frenkel pairs, nearly all in halides, and a like calculation of neutral oxygen vacancies was 0.8 eV off."}, "notes": ["The remaining notes are on the crystal's structure and ground state.", "The gap in r²SCAN is typically 20 to 30% too narrow, by our tests."], "caution": "Some of these results are doubtful; see the notes after them.", "structure": {"cell": {"a": 8.246, "c": 12.206}, "sites": [["Cs", "4a", 0, 0, 0.25], ["Cs", "8h", 0.1781, 0.6781, 0], ["Zn", "4b", 0, 0.5, 0.25], ["H", "4c", 0, 0, 0], ["H", "16l", 0.1149, 0.6149, 0.3297]], "relaxed_in": "r²SCAN", "starting_structure": "a calculated one from the Materials Project"}, "values": {"host_band_gap_eV": 3.71, "stable_charges": [1, 0], "further_charges_may_be_stable": true, "transition_levels": [{"charges": "+1/0", "above_valence_band_eV": 2.38, "below_conduction_band_eV": 1.33}], "formation_energy_with_fermi_level_at_valence_band_top_eV": {"+1": -1.87, "0": 0.51, "-1": 4.36}, "formation_energy_with_fermi_level_in_mid_gap_eV": -0.01, "growth_for_these_energies": {"chemical_potentials_from_elements_at_0_K_eV": {"H": -0.52}, "in_equilibrium_with": ["elemental Cs", "solid Cs₂ZnH₄ from the Materials Project"]}, "unpaired_electrons": {"+1": 0, "0": 1}, "capture_of_a_carrier": {"charge_before": 0, "captures": "hole", "zero_phonon_line_eV": 2.38, "relaxation_energy_eV": 0.51, "mean_phonon_energy_meV": 67, "huang_rhys_factor": null, "classical_barrier_to_nonradiative_capture_eV": 1.73, "emission_peak_if_radiative_eV": 1.87, "emission_width_at_300_K_eV": 0.47}}, "ground_state": {"method": "r²SCAN", "program": "our DFT code", "energy_above_hull_meV_per_atom": 0, "magnetic_order": "none"}, "notes_on_the_results": {"notes": ["Charges from +1 to −1 were calculated, in a supercell of 72 atoms whose images lie 11.7 Å apart. There, at one mean-value k-point, away from Γ, VASP relaxed seven defect structures with PBEsol, and then, with r²SCAN, the best at each charge that the defect held. A relaxation stops, often at its first step in the second functional, once it is predicted to gain under 4 meV more in the first or 8 meV in the second, and that gain is counted. One that runs out of steps may have up to 50 meV left. The size correction (after Kumagai and Oba) uses a static permittivity of 8.0 to 8.6 by axis. Of two sites it is on the one that is lowest at a charge of +1, by 0.68 eV in PBEsol. Its other charges were started only there, and on another site its levels may differ.", "Aligned by the mean electrostatic potential, HSE06's valence-band top lies 0.46 eV below r²SCAN's, and its conduction-band bottom 0.15 eV above r²SCAN's, whose gap is 3.10 eV with the supercell's settings. Unless it is said below, a deep level stays put while those edges move, so its depth changes by that edge's shift.", "No negative state was found to be stable in the gap (though the crossing (0/−1) lies only 0.14 eV inside the conduction band).", "At a charge of +1, its 6 nearest Cs (at first 3.04 Å away) move about 0.15 Å outwards. At a charge of 0, with one unpaired electron and 87% of the atoms' spin on six Cs, its 6 nearest Cs (at first 3.04 Å away) move about 0.1 Å outwards.", "By these energies the crystal can't form from H₂ at 1000 K and 1 bar (−0.71 eV for H), so the growth that needs the least of that gas is taken, whether or not it is the best.", "At a charge of 0 the defect can capture a hole from the valence-band top, which frees 2.38 eV. The atoms then move, by 4.8 amu^½ Å in mass-weighted distance, and give 0.51 eV to phonons, so the emission peaks at 1.87 eV. Of that relaxation, 0.33 eV is the correction for the cell's size, mostly for the ions' polarisation beyond it. The motion and its forces are only those within the cell. By the forces that set off that motion, the phonons' mean energy is 67 meV, and so the Huang–Rhys factor is 7.6. That makes the band 0.43 eV wide at half its height in the cold, and 0.47 eV at 300 K. The two states' parabolas cross 1.7 eV up, which is the classical barrier to capture without light. Any error in HSE06's gap passes into these energies. Stiff modes rule the phonons' mean energy, and far softer ones the atoms' motion, so that Huang–Rhys factor can't be trusted. In our tests in GaN, this method's emission peaks were 0.15 to 0.9 eV too low.", "A separate search, for the crystal's doping limits, found this defect lower, with a formation energy at the valence-band top of 3.64 eV at a charge of −1, though perhaps on another site. So a stable charge or a level may be missing or wrong here.", "With the Fermi level less than 1.87 eV above the valence-band top its energy is below zero, so it would form until it had pushed the Fermi level back.", "HSE06 often makes so wide a gap too narrow, by a few tenths of an eV or, in the widest, by over 2 eV, so levels may lie further from one edge or both than is given, and one just inside the true gap may be missed. The edges' error also passes into the formation energies of charged states, and of those with a shallow or localised carrier."]}, "run_times": {"this_property": ["Our DFT code, r²SCAN single point (18 atoms, 3×3×3 k-mesh): 7 s on 4 vCPUs (AMD EPYC).", "Our DFT code, HSE06 single point (18 atoms, 16 k-points): 36 s on 16 vCPUs (AMD EPYC).", "Our DFT code, r²SCAN single point with band energies (18 atoms, 75 k-points, bands at 4 k-points): 10 s on 4 vCPUs (AMD EPYC).", "Our DFT code, r²SCAN DFPT Γ-point phonons, permittivity and Born charges with their ground state (18 atoms, 3×3×3 k-mesh, further k-points of its own for the field's response): 28 s on 16 vCPUs (AMD EPYC).", "pydefect, finite-size charge corrections, 8 runs: 2 to 3 s each on 4 vCPUs (AMD EPYC), summing to 17 s.", "Its runs, timed or not, include those on the perfect crystal, and any on an element, but not those behind its hull of competing phases."]}}